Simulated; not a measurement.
{"material": "amorphous Ta₂Ti₂O₉ on GaN", "family": "amorphous insulators on GaN and silicon carbide", "design": {"channel": "GaN", "host": "Ta", "guest": "Ti", "share": 0.5, "nitrogen": 0}, "what": "one cell of amorphous Ta₂Ti₂O₉", "formula": "Ta16Ti16O72", "method": "Quenched from the melt with the learned potential PET-MAD, which also gave the vibrations, and relaxed with its cell in r²SCAN (our DFT code). The gap with vibrations is from one snapshot, so its difference from the gap at rest is noisy. A gap is at Γ. It passes over one filled level for every 20 anions, and up to as many empty ones that are spread over fewer than ten atoms. The optical permittivity is from r²SCAN in VASP.", "check_against_measurements": {"summary": "Barriers for holes were compared with 18 photoemission values from three groups, mostly of simple oxides on GaN. A change of insulator within one group's values was 0.63 eV off, against 1.03 eV for predicting no change, but among the metal oxides alone it was hardly better than predicting no change. Barriers for electrons failed the same check (1.6 eV off, no better than no change), and oxynitrides, the interface's own dipole and the other properties are unchecked.", "properties": {"barrier for holes": {"bar": "missed, with an error in a change of 0.63 eV, where 0.5 was allowed and predicting no change gives 1.03", "least_change_taken_as_resolved": "0.65 eV"}}, "failed": {"barrier for electrons": "an error in a change of 1.63 eV, against a bar of 0.50 and 1.60 for predicting no change"}}, "caveats": ["The hybrid's gaps of these glasses can miss those of real films by about 2 eV either way. Silica's is 9.9 eV against a measured 8.9 (Afanas'ev and Stesmans, 2000), and MgO's barriers on GaN are 2.3 eV for holes and 0.1 for electrons, against a measured 1.2 and 2.8 (Supardan and colleagues, 2019)."], "caution": "Some of these results are doubtful; see the notes after them.", "quench_ps": 14.7, "partly_crystallised": false, "density_g_cm3": 5.23, "optical_permittivity_zz": 4.356, "gap_ev": {"r2scan": 3.572, "hse06": 4.742, "dielectric_dependent_pbe0": 5.316, "dielectric_dependent_pbe0_with_vibrations": 4.947}, "cations": {"Ta": {"anions_around": 5.5, "median_bond_angstrom": 1.925}, "Ti": {"anions_around": 5.0, "median_bond_angstrom": 1.892}}, "largest_force_left_ev_angstrom": 0.069, "structure_from_learned_potential": {"lattice_angstrom": [[11.491, 0.0, 0.0], [0.0, 11.491, 0.0], [0.0, 0.0, 11.491]], "sites_fractional": [["Ta", 0.2954, 0.1704, 0.9338], ["Ta", 0.9646, 0.4914, 0.3772], ["O", 0.3982, 0.699, 0.2421], ["O", 0.9274, 0.5871, 0.5068], ["O", 0.2052, 0.8316, 0.1875], ["O", 0.7028, 0.3502, 0.0034], ["O", 0.6593, 0.261, 0.4919], ["Ti", 0.6573, 0.7474, 0.1451], ["O", 0.0952, 0.4173, 0.2675], ["O", 0.5886, 0.9865, 0.4727], ["Ta", 0.2461, 0.4354, 0.3625], ["O", 0.3445, 0.3407, 0.8849], ["O", 0.5852, 0.8897, 0.201], ["Ti", 0.3771, 0.3873, 0.7338], ["Ta", 0.2057, 0.0441, 0.6749], ["Ta", 0.1021, 0.3384, 0.6323], ["O", 0.8705, 0.3267, 0.8357], ["O", 0.5233, 0.7361, 0.0343], ["O", 0.0321, 0.006, 0.1714], ["O", 0.0418, 0.7774, 0.8443], ["O", 0.6409, 0.1413, 0.2878], ["Ta", 0.9988, 0.384, 0.914], ["Ti", 0.6607, 0.7077, 0.4466], ["O", 0.6384, 0.5493, 0.8892], ["Ti", 0.5956, 0.2216, 0.9802], ["O", 0.3941, 0.544, 0.9955], ["O", 0.0969, 0.3112, 0.7967], ["Ti", 0.9964, 0.3037, 0.2018], ["O", 0.2029, 0.0505, 0.9996], ["O", 0.4426, 0.8898, 0.6261], ["O", 0.8673, 0.2076, 0.2651], ["O", 0.3734, 0.9472, 0.1126], ["O", 0.2369, 0.6634, 0.79], ["O", 0.6863, 0.587, 0.1197], ["Ti", 0.1973, 0.1402, 0.3998], ["O", 0.2947, 0.845, 0.4114], ["Ti", 0.7635, 0.4504, 0.8619], ["Ti", 0.7235, 0.2701, 0.3446], ["O", 0.3162, 0.6977, 0.5733], ["O", 0.2627, 0.0742, 0.2745], ["O", 0.825, 0.9884, 0.2123], ["O", 0.2464, 0.4169, 0.6503], ["Ti", 0.1379, 0.8827, 0.4614], ["Ti", 0.9486, 0.0703, 0.3084], ["O", 0.7352, 0.8164, 0.5293], ["O", 0.7027, 0.7158, 0.2996], ["O", 0.4983, 0.3211, 0.0774], ["Ti", 0.7499, 0.449, 0.1244], ["O", 0.2507, 0.2716, 0.0605], ["O", 0.1482, 0.6164, 0.0901], ["O", 0.0687, 0.1965, 0.3087], ["O", 0.8304, 0.5596, 0.7476], ["O", 0.4759, 0.741, 0.7991], ["Ta", 0.354, 0.6813, 0.4039], ["O", 0.9617, 0.6196, 0.2743], ["Ta", 0.8182, 0.4978, 0.6007], ["Ti", 0.4996, 0.6096, 0.8908], ["O", 0.9477, 0.3843, 0.6277], ["O", 0.6651, 0.096, 0.0464], ["O", 0.8686, 0.4893, 0.9781], ["Ti", 0.6647, 0.0251, 0.1882], ["O", 0.2015, 0.6189, 0.3373], ["O", 0.2714, 0.917, 0.7581], ["Ta", 0.0969, 0.6975, 0.2172], ["O", 0.2773, 0.7601, 0.9799], ["O", 0.0834, 0.5258, 0.8952], ["O", 0.0729, 0.0204, 0.4123], ["O", 0.2822, 0.0344, 0.5202], ["O", 0.5031, 0.7592, 0.4429], ["Ta", 0.3394, 0.7685, 0.7185], ["Ti", 0.1431, 0.6717, 0.9182], ["Ti", 0.2178, 0.9886, 0.1485], ["O", 0.2749, 0.2818, 0.4055], ["O", 0.8423, 0.0441, 0.4413], ["O", 0.6105, 0.2351, 0.8268], ["O", 0.8913, 0.4234, 0.2115], ["O", 0.6709, 0.3774, 0.2482], ["O", 0.4674, 0.2865, 0.6451], ["O", 0.1039, 0.4358, 0.4744], ["O", 0.0671, 0.0576, 0.7693], ["O", 0.7693, 0.8257, 0.0671], ["O", 0.8409, 0.3952, 0.4266], ["Ta", 0.9855, 0.9153, 0.7711], ["Ta", 0.6251, 0.2489, 0.6546], ["Ta", 0.3788, 0.7873, 0.1006], ["O", 0.3201, 0.4374, 0.2155], ["O", 0.7099, 0.3868, 0.6849], ["O", 0.6869, 0.0933, 0.6569], ["O", 0.8553, 0.9309, 0.6789], ["O", 0.2862, 0.1538, 0.7638], ["O", 0.997, 0.7831, 0.1031], ["O", 0.4496, 0.5171, 0.763], ["Ta", 0.9106, 0.9133, 0.0798], ["Ta", 0.3626, 0.3976, 0.0618], ["O", 0.0953, 0.8975, 0.6209], ["O", 0.0159, 0.289, 0.0468], ["Ta", 0.7422, 0.9805, 0.5493], ["O", 0.0581, 0.796, 0.3724], ["Ti", 0.4429, 0.9237, 0.4846], ["O", 0.6884, 0.5715, 0.5219], ["O", 0.372, 0.5177, 0.4341], ["O", 0.4433, 0.133, 0.9642], ["O", 0.1293, 0.1868, 0.5752], ["O", 0.923, 0.9608, 0.9245]]}, "structure_after_r2scan": {"lattice_angstrom": [[11.544, 0.043, -0.057], [0.043, 11.708, 0.113], [-0.057, 0.113, 11.307]], "sites_fractional": [["Ta", 0.2927, 0.1818, 0.932], ["Ta", 0.9682, 0.4893, 0.3751], ["O", 0.3917, 0.699, 0.2432], ["O", 0.9327, 0.5824, 0.5074], ["O", 0.2039, 0.8303, 0.179], ["O", 0.6945, 0.3572, 0.0018], ["O", 0.6617, 0.2669, 0.4892], ["Ti", 0.6567, 0.7533, 0.1447], ["O", 0.0965, 0.4143, 0.2682], ["O", 0.5825, 0.9817, 0.4712], ["Ta", 0.2474, 0.4338, 0.3673], ["O", 0.3576, 0.3435, 0.879], ["O", 0.59, 0.8955, 0.2014], ["Ti", 0.3846, 0.3945, 0.728], ["Ta", 0.2054, 0.0427, 0.6766], ["Ta", 0.1056, 0.3334, 0.6372], ["O", 0.8721, 0.3245, 0.8377], ["O", 0.5218, 0.7364, 0.0391], ["O", 0.0321, 0.0031, 0.1736], ["O", 0.039, 0.7725, 0.8427], ["O", 0.6437, 0.1448, 0.2866], ["Ta", 0.9999, 0.3781, 0.916], ["Ti", 0.6573, 0.7107, 0.4507], ["O", 0.6458, 0.5549, 0.884], ["Ti", 0.5915, 0.2284, 0.9837], ["O", 0.399, 0.5448, 0.9936], ["O", 0.1052, 0.302, 0.8063], ["Ti", 0.9961, 0.3025, 0.2059], ["O", 0.2031, 0.065, 0.0047], ["O", 0.4365, 0.8859, 0.6285], ["O", 0.8696, 0.2088, 0.2703], ["O", 0.3714, 0.9412, 0.1072], ["O", 0.2317, 0.6545, 0.7845], ["O", 0.6951, 0.5938, 0.1193], ["Ti", 0.2004, 0.1392, 0.3996], ["O", 0.2924, 0.8428, 0.409], ["Ti", 0.7648, 0.4493, 0.8579], ["Ti", 0.7245, 0.2711, 0.3409], ["O", 0.3131, 0.7005, 0.5768], ["O", 0.2659, 0.0698, 0.2757], ["O", 0.8261, 0.9945, 0.2114], ["O", 0.2469, 0.4146, 0.6524], ["Ti", 0.138, 0.8809, 0.4602], ["Ti", 0.95, 0.0686, 0.309], ["O", 0.7317, 0.8178, 0.5317], ["O", 0.6995, 0.7183, 0.3021], ["O", 0.4939, 0.3217, 0.0872], ["Ti", 0.7522, 0.4552, 0.121], ["O", 0.2432, 0.2896, 0.0507], ["O", 0.1496, 0.6215, 0.088], ["O", 0.0718, 0.1927, 0.3069], ["O", 0.837, 0.5504, 0.7463], ["O", 0.473, 0.7424, 0.803], ["Ta", 0.3499, 0.6783, 0.4079], ["O", 0.9647, 0.6176, 0.2722], ["Ta", 0.8212, 0.4941, 0.5947], ["Ti", 0.5043, 0.6085, 0.8874], ["O", 0.9543, 0.3814, 0.6337], ["O", 0.6646, 0.1032, 0.0446], ["O", 0.8689, 0.4819, 0.9811], ["Ti", 0.666, 0.0292, 0.1882], ["O", 0.1989, 0.6174, 0.3412], ["O", 0.2671, 0.9139, 0.7623], ["Ta", 0.0967, 0.6995, 0.217], ["O", 0.2775, 0.7582, 0.9671], ["O", 0.0795, 0.5197, 0.8953], ["O", 0.074, 0.0196, 0.4147], ["O", 0.2797, 0.0298, 0.5194], ["O", 0.4989, 0.755, 0.4461], ["Ta", 0.3333, 0.7679, 0.726], ["Ti", 0.1399, 0.6642, 0.9134], ["Ti", 0.2204, 0.9879, 0.1479], ["O", 0.2758, 0.2797, 0.4033], ["O", 0.8396, 0.0395, 0.4405], ["O", 0.6077, 0.2362, 0.8273], ["O", 0.8925, 0.4229, 0.2148], ["O", 0.673, 0.381, 0.2457], ["O", 0.4701, 0.2922, 0.6393], ["O", 0.1059, 0.4313, 0.4764], ["O", 0.0657, 0.0522, 0.765], ["O", 0.7673, 0.833, 0.0668], ["O", 0.8432, 0.3983, 0.4317], ["Ta", 0.9858, 0.911, 0.7671], ["Ta", 0.626, 0.2504, 0.6534], ["Ta", 0.3725, 0.7839, 0.0959], ["O", 0.3194, 0.4417, 0.2178], ["O", 0.7133, 0.384, 0.6842], ["O", 0.6833, 0.0951, 0.652], ["O", 0.8518, 0.9301, 0.6798], ["O", 0.2898, 0.1473, 0.763], ["O", 0.9916, 0.7844, 0.1072], ["O", 0.4541, 0.5243, 0.7567], ["Ta", 0.9099, 0.9153, 0.0807], ["Ta", 0.3627, 0.4023, 0.0635], ["O", 0.094, 0.8927, 0.6205], ["O", 0.01, 0.2808, 0.0503], ["Ta", 0.7376, 0.9796, 0.549], ["O", 0.0576, 0.7991, 0.3669], ["Ti", 0.4382, 0.9184, 0.4839], ["O", 0.6912, 0.5748, 0.5245], ["O", 0.3702, 0.5167, 0.4408], ["O", 0.4373, 0.1418, 0.9725], ["O", 0.1324, 0.1859, 0.5755], ["O", 0.9283, 0.9588, 0.923]]}, "notes_on_the_results": {"known_limit": "Against 12 measured cases on GaN and SiC, ten of this method's conduction edges were within about 0.8 eV, as often high as low. MgO's was about 3 eV too low, and that of an oxide of Al and Ti 1.5 eV too high. So a change in the barrier for electrons between insulators was no better than predicting none. "}, "run_times": ["r²SCAN and HSE06 on the channel's crystal in our DFT code (4 atoms): 11 s on 16 vCPUs (Intel Xeon).", "melt, quench and vibrations of the glass with PET-MAD, 6 runs (104 atoms): 1,567 to 2,513 s each on 4 vCPUs (AMD EPYC).", "r²SCAN relaxation of the glass in our DFT code, 6 runs (104 atoms): 155 to 322 s each on 16 vCPUs (AMD EPYC, Intel Xeon).", "levels of the glass in our DFT code, once with HSE06 and twice with dielectric-dependent PBE0, 6 runs (104 atoms): 269 to 443 s each on 16 vCPUs (AMD EPYC, Intel Xeon).", "melt and quench of the insulator on the channel with PET-MAD, 10 runs (281 atoms): 1,079 to 3,515 s each on 16 vCPUs (AMD EPYC).", "r²SCAN relaxation of the stack in our DFT code, 10 runs (371 atoms): 347 to 838 s each on 16 vCPUs (AMD EPYC, Intel Xeon)."]}